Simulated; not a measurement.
{"formula": "CsMgScF6", "space_group": "Imma", "property": "band gap", "method": {"name": "HSE06, without phonons or spin–orbit coupling, but for the values that name the coupling", "program": "dft"}, "notes": ["Coordinates of k are in the reciprocal axes of the conventional cell."], "structure": {"cell": {"a": 7.356, "b": 7.588, "c": 10.542}, "sites": [["Cs", "4e", 0, 0.25, 0.5997], ["Mg", "4c", 0.25, 0.25, 0.25], ["Sc", "4a", 0, 0, 0], ["F", "4e", 0, 0.25, 0.3087], ["F", "4e", 0, 0.25, 0.9268], ["F", "16j", 0.1971, 0.0629, 0.1218]], "relaxed_in": "r²SCAN", "starting_structure": "a calculated one from the Alexandria database"}, "values": {"band_gap_eV": 8.57, "gap_type": "indirect", "valence_top_at": "zone-boundary point k = (0, 0, 1)", "conduction_bottom_at": "Γ", "least_direct_gap_eV": 8.7, "least_direct_gap_at": "Γ", "band_gap_with_spin_orbit_eV": 8.57}, "ground_state": {"method": "r²SCAN", "program": "dft", "energy_above_hull_meV_per_atom": 0, "band_gap_eV": 6.87, "magnetic_order": "none"}, "notes_on_the_results": {"notes": ["Spin–orbit coupling doesn't change the gap in r²SCAN on this structure, and so is taken not to change HSE06's."], "on_the_method": {"known_error": "In our tests on 19 halides to which it gave over 6 eV, HSE06 was 2 eV narrower than the measured gap on average."}}, "run_times": {"this_property": ["HSE06 single point with band energies (18 atoms, 16 k-points, bands at 4 k-points): 11 s on 16 vCPUs (Intel Xeon).", "r²SCAN+SOC single point with band energies (18 atoms, 3×3×3 k-mesh, with a search for the band edges over many further k-points): 12 s on 16 vCPUs (Intel Xeon).", "Together these used 6.1 vCPU-minutes.", "Of these, the runs added for a study of the band edges with spin–orbit coupling (methods run: r²SCAN+SOC) used 3.2 vCPU-minutes.", "A calculation may also rest on runs that weren't added for it."]}}